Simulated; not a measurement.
{"material": "amorphous Si₆₉Al₁₇Ca₁₄ oxynitride with 25% N", "nominal_atomic_percent": {"Al": 6.59, "Ca": 5.43, "N": 15.3, "O": 45.91, "Si": 26.77}, "how_its_cells_were_made": "The learned potential PET-MAD-S 1.6 cooled 6 melts of about 100 atoms (starting temperature 3600 to 4400 K) at 79 to 96 K/ps, with its pressure corrected to DFT's, to 45% of their starting temperature, and then to 300 K in a few ps. VASP, in r²SCAN+rVV10 without spin, then relaxed each glass's atoms and volume at 0 K. Springs kept the hot anions from pairing. So fast a quench leaves more disorder than a real glass has, and the composition may really crystallise or unmix.", "cells": 6, "density": {"method": "The volume that VASP's r²SCAN+rVV10 gave after the learned potential's quench.", "known_error": "It was 4% from the measured density (root mean square) in 45 oxide glasses and dense films.", "g_per_cm3": 2.7}, "thermal_conductivity": {"method": "Calculated by the harmonic theory of Allen and Feldman, in r²SCAN+rVV10 without spin, by our plane-wave PAW DFT code. That relaxed each cell's atoms again at its volume, to 0.003 eV/Å, and found its force constants by perturbation theory, at 500 eV and Γ. They were interpolated to 4×4×4 wavevectors, with the long-ranged forces of the Born charges. A mode's diffusivity sums its couplings to the others by the heat flux, and we gave that sum's delta function a Gaussian's standard deviation of 1.5 to 1.6 meV, which is four spacings of the lower half of the modes. The modes have Bose–Einstein statistics, and the structure is frozen at every temperature. Anharmonicity, the long free paths of sound waves, any electrons' heat and a film's interfaces are left out.", "known_error": "It usually reads low, and it failed its check on films. For about 55 bulk oxide glasses at room temperature, it gave a median 0.8 of the measured value, and 0.65 to 1.1 for eight in ten. About a quarter of those were measured as diffusivities, which we multiplied by our own heat capacities. For 19 oxide and nitride films the median was 0.8 too, but that range was 0.5 to 1.6, and it predicted the changes between one laboratory's films no better than assuming none. In–Zn and In–Ga–Zn oxides read 0.45 to 0.75, and no oxide of Hf or Zr could be checked. Other temperatures are nearly unchecked, and the cold values can be much lower still, as Si₃N₄'s was at 100 K.", "numerical_tests": "In tests on three to fourteen oxide cells each, other k-points, a higher cutoff or HSE06 moved the value at 300 K by under 2%. Twice the atoms moved Al₂O₃'s by 2%, and SiO₂'s by −1 ± 8%. VASP's force constants, with our own sum, agreed within 3% in two cells.", "at_300_k_w_per_m_k": 0.964, "its_standard_error_over_the_cells": 0.03, "by_cell_at_300_k_w_per_m_k": {"1": 0.994, "2": 0.881, "3": 1.05, "4": 0.983, "5": 0.994, "6": 0.878}, "thermal_diffusivity_at_300_k_mm2_per_s": 0.492, "by_temperature_w_per_m_k": {"100 K": 0.429, "150 K": 0.632, "200 K": 0.778, "250 K": 0.884, "300 K": 0.964, "400 K": 1.07, "500 K": 1.14, "600 K": 1.18}}, "minimum_thermal_conductivity": {"method": "Cahill and Pohl's formula, for comparison, with the speeds of sound from Voigt's averages of VASP's r²SCAN+rVV10 elastic constants. For those a learned potential proposed how the ions follow a strain.", "known_error": "For about 75 oxides and nitrides, the value at 300 K was a median 1.0 times the measured one, and 0.7 to 1.6 for eight in ten. Such cells' Young's moduli average about a fifth under the measured ones, so the speeds are probably a tenth low.", "longitudinal_and_transverse_speeds_km_per_s": [7.12, 4.08], "at_300_k_w_per_m_k": 1.2, "at_high_temperature_w_per_m_k": 1.5}, "thermodynamics": {"method": "Our harmonic sums over the same r²SCAN+rVV10 modes of our DFT code, at constant volume.", "known_error": "They weren't checked against measurements. They leave out anharmonicity, expansion, the glass transition and the configurational entropy.", "heat_capacity_j_per_g_k": {"100 K": 0.239, "150 K": 0.393, "200 K": 0.525, "250 K": 0.635, "300 K": 0.727, "400 K": 0.862, "500 K": 0.952, "600 K": 1.01}, "vibrational_entropy_at_300_k_j_per_k_and_mole_of_atoms": 13.6, "zero_point_energy_mev_per_atom": 99.4}, "vibrations": {"method": "Our sums over the same harmonic r²SCAN+rVV10 modes and Allen–Feldman diffusivities of our DFT code, with the cells pooled. A participation ratio is 1 where all atoms share a mode's energy equally.", "known_error": "They weren't checked against measurements. In four cells of various glasses, VASP's wavenumbers agreed within about 5 cm⁻¹ (root mean square). So small a cell describes the lowest band poorly, and overstates a localised mode's participation ratio.", "columns": ["per cent of the modes", "their mean diffusivity in mm²/s", "per cent of the conductivity at 300 K", "their mean participation ratio at Γ", "per cent of the infrared intensity at Γ, by the Born charges of every cell"], "by_wavenumber_per_cm": {"0 to 100": [4.1, 0.951, 12.7, 0.26, 0.4], "100 to 200": [11.7, 0.679, 25.4, 0.38, 1.4], "200 to 300": [13.1, 0.566, 22.1, 0.46, 2.4], "300 to 400": [13.5, 0.475, 17.0, 0.48, 5.7], "400 to 500": [11.8, 0.382, 10.5, 0.45, 8.9], "500 to 600": [7.6, 0.318, 4.7, 0.38, 5.9], "600 to 700": [6.8, 0.277, 3.0, 0.32, 5.6], "700 to 800": [6.9, 0.198, 1.7, 0.25, 9.4], "800 to 900": [6.3, 0.143, 0.9, 0.18, 14.3], "900 to 1000": [6.7, 0.165, 0.8, 0.16, 22.0], "1000 to 1100": [6.7, 0.242, 0.9, 0.18, 14.5], "1100 to 1200": [3.7, 0.22, 0.3, 0.1, 7.3], "1200 to 1300": [1.0, 0.126, 0.0, 0.05, 2.2]}}, "dielectric_response": {"method": "Perturbation theory in r²SCAN+rVV10 by our DFT code, on a shifted 2×2×2 mesh, with the ions' part from the harmonic modes at Γ. One soft mode can dominate that part in a cell, so these are medians over every cell.", "known_error": "These weren't themselves checked against measurements. In 356 oxide cells both constants were a median 2% above those of a method in VASP, whose static constant erred by about 25% against measured oxides. That one was 1.6 to 1.8 times too high for five of nine films with much La or Zr, and only 0.4 to 0.6 of the four highest measured constants, those of Nb₂O₅, SrTa₂O₆, LaLuO₃ and a bismuth borate.", "electronic_dielectric_constant": 2.8, "static_dielectric_constant": 6.84, "mean_born_charges_e": {"Al": 2.71, "Ca": 2.38, "N": -2.12, "O": -1.79, "Si": 3.14}}, "run_times": ["r²SCAN+rVV10 relaxation, perturbation theory with a field and Allen–Feldman sums in our DFT code, 6 runs (98 to 103 atoms): 243 to 519 s each on 16 vCPUs (AMD EPYC)."]}